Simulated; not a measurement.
{"formula": "CaLa3Ag4", "space_group": "P4/mmm", "property": "orbital make-up of the electronic states", "method": {"name": "r²SCAN, with Löwdin's projections of the states", "program": "our DFT code", "known_error": "In our tests on 61 crystals, our DFT code and VASP agreed within 0.05 eV on a centre and 1 point on a share nine times in ten, but another choice of orbitals often changes a share by 10 to 60% of itself, and typically moves a centre by 0.1 eV, or by 0.3 for an early metal's d and 0.7 for a metal's p."}, "notes": ["Our DFT code projects the states on free atoms' orbitals, made orthogonal by Löwdin's method, and our own script averages over energy, so counts and shares are approximate.", "A shell's centre is the mean energy of the middle 80% of its filled states, over all its element's atoms, and its marks are the means around their 10% and 90% points. Its count includes its share of the bonds, so a formally empty shell has one too.", "Energies are from the Fermi level, and states are counted down to −12 eV, or −17 for La 5d. A shell may have gaps between its marks, so its centre is a mean and needn't be a level. Weight in a distant band can pull a mark far out, and the centre too.", "Densities of states are of both spins, and are converged to about 5%, except beside narrow peaks and in dips. Those at the Fermi level are averaged over about 0.1 eV, so beside a steep edge they take in its tail.", "The rest of the states lies in shells that aren't named, such as most elements' outer s, or in no orbital, as between the atoms. Most metals' empty p shells aren't projected on, so their neighbours' counts and shares take in part of that weight.", "The empty d shell of Ca is projected on for the shares, and not for the counts.", "The d shells of Ca and La are wide enough to take in part of the neighbours' states, so their weight in the filled states and at the Fermi level can be too high.", "The f shell of La is empty in the free atom, so its count is mixed in from other states, and its weight in the filled states and at the Fermi level depends much on the projection."], "values": {"filled_shells": {"La 5d": {"electrons_per_atom": 2.4, "centre_eV": -1.68, "lower_mark_eV": -4.9, "upper_mark_eV": -0.2}, "La 4f": {"electrons_per_atom": 0.1, "centre_eV": -1.58, "lower_mark_eV": -5.1, "upper_mark_eV": -0.1}, "Ag 4d": {"electrons_per_atom": 9.8, "centre_eV": -5.03, "lower_mark_eV": -5.3, "upper_mark_eV": -4.7}}, "states_at_the_fermi_level_per_eV_per_atom": 0.8, "mean_states_per_eV_per_atom_in_ranges_from_the_fermi_level": {"−1.5 to 0 eV": 0.56, "−0.3 to 0 eV": 0.87, "0 to 0.3 eV": 0.79, "0 to 1.5 eV": 1.08}, "shares_at_the_fermi_level_percent": {"La 5d": 54, "Ca 3d": 8, "La 4f": 7, "Ag 4d": 4, "the rest": 27}, "states_at_the_fermi_level_per_eV_per_atom_of_its_element": {"Ca 3d": 0.49, "La 5d": 1.15, "La 4f": 0.14, "Ag 4d": 0.063}}, "structure": {"cell": {"a": 5.373, "c": 7.503}, "sites": [["Ca", "1a", 0, 0, 0], ["La", "1b", 0, 0, 0.5], ["La", "1c", 0.5, 0.5, 0], ["La", "1d", 0.5, 0.5, 0.5], ["Ag", "4i", 0, 0.5, 0.2476]], "relaxed_in": "r²SCAN", "starting_structure": "a calculated one from the Alexandria database"}, "ground_state": {"method": "r²SCAN", "program": "our DFT code", "energy_above_hull_meV_per_atom": 11, "magnetic_order": "none"}, "notes_on_the_results": {"notes": ["Within 1.5 eV of the Fermi level the density of states, per eV and atom and averaged over about 0.1 eV, is highest (2.40) at the upper end of that range. Within 1.5 eV of the Fermi level it is lowest (0.13) at the lower end of that range."]}, "run_times": {"this_property": ["Our DFT code, r²SCAN single point with density of states, 2 runs (8 atoms, 245 k-points, 1,296-point k-mesh for the density of states): 15 s each on 16 vCPUs (AMD EPYC).", "Of these, the runs added for the analysis of the shells (methods run: r²SCAN) used 4.0 vCPU-minutes.", "Of these, the runs added for the analysis of the Fermi level (methods run: r²SCAN) used 4.0 vCPU-minutes.", "A calculation may also rest on runs that weren't added for it."]}}